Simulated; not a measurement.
{"material": "amorphous SiO₂/largely crystalline HfO₂ with an oxide layer of 50% Ac and 50% Tl, at 3.6×10¹⁴ cations/cm²", "family": "thinner and thicker dipole layers between amorphous silica and largely crystalline hafnia", "design": {"dopant": "Ac", "codopant": "Tl", "share": 50, "cations": 4}, "added_cations_1e14_per_cm2": {"Ac": 1.81, "Tl": 1.81}, "method": "Learned potentials made this structure. NEP89 quenched the two films, and PET-MAD relaxed them, and then, with every mass set to 25 u, melted the middle of the stack at 5000 K, held it at 3200 K for 4.5 ps, cooled it to 1400 K in 9 ps and then to 100 K, and relaxed it. r²SCAN at 500 eV (PAW, Γ point, dipole correction) then relaxed it for up to 12 steps, towards 0.12 eV/Å. Atoms tagged 0 stayed where the potentials put them, and those tagged 2 moved as one body. The undoped stacks' and crystalline oxides' values were calculated beforehand in the DFT code, with the same PAW files. A threshold shift is the vacuum step of a blank, which is the same stack with a layer of HfO₂, less this stack's. The blank's layer has as many cations as this one. What HSE06 adds to the blank is taken from a blank with eight. No cell was tested for whether bonds still join the silica to the hafnia.", "check_against_measurements": "At this dose the method failed its check. With La, Al and Y, mean shifts from the blank were 0.165 V off, where predicting no shift gives 0.166, though the three came out in the measured order. From the stack with no layer, which wasn't the check's zero, they were 0.05 V off. The measured values were interpolated or scaled from other doses, and the other elements and quantities are unchecked at this one. No measured shift was compared for Ac. No measured shift was compared for Tl.", "limits": "There is no silicon channel, gate metal or fixed charge, and the layer was put at the interface by hand. The potentials have no explicit long-range electrostatics. PET-MAD's energies favour large dipoles more than r²SCAN's do, so it probably exaggerates differences between layers. The slab's free faces can set its gap. The melt's height is fixed by an assumed volume for each oxide, which the added thickness mostly repeats.", "note": "This is one small glass. Its step scatters from glass to glass by 0.6 to 1.2 V, depending on the layer, so only the mean of many is a prediction. A state's shares are as the DFT code divides it among the atoms, and another division would give other shares.", "zero_of_the_shifts": "The blank only adds HfO₂ to HfO₂, which should shift nothing, yet its vacuum step lies 0.21 ± 0.05 V from that of the stack with no layer, for an unknown cause. So the zero of these shifts is unsure by about that much, and those from the blank were mostly more negative than the measured ones.", "threshold_shift_of_all_cells_V": {"mean": -0.551, "standard_error": 0.073, "cells": 127, "mean_from_the_stack_with_no_layer": -0.332}, "r2SCAN": {"vacuum_step_hafnia_less_silica_eV": -0.777, "slab_gap_eV": 3.929, "highest_filled_state_shares": {"O": 0.57, "Si": 0.03, "Hf": 0.01, "Tl": 0.38, "Ac": 0.01}, "lowest_empty_state_shares": {"O": 0.43, "Si": 0.03, "Hf": 0.07, "Tl": 0.38, "Ac": 0.08}, "threshold_shift_V": -0.451, "largest_force_left_eV_per_angstrom": 0.545, "dopants": {"Ac": {"effective_coordination_number": 6.48, "oxygen_bond_angstrom": 2.573, "share_of_its_oxygens_on_Si": 0.58, "share_of_its_oxygens_on_Hf": 0.75}, "Tl": {"effective_coordination_number": 4.27, "oxygen_bond_angstrom": 2.691, "share_of_its_oxygens_on_Si": 0.9, "share_of_its_oxygens_on_Hf": 0.3}}, "Si_O_Si_bridges": 41, "oxygens_on_one_Si": 14, "O_O_bonds": 0}, "structure_from_the_learned_potentials": {"cell_angstrom": [10.5, 10.5, 28.0], "elements": "O Si Si O O O Si O O O O Si O Si Si O Si Si O O O Si Si O O O O O O O O O Si O O O Si Si O O O Si O O O O Si O Si O Si O O O O Si O O Si Si O O Si Si O O Si O Si O O O Hf O O Hf O O Hf O O O Hf Hf Hf O O Hf O O Hf O O Hf O O O Hf O O O O O O Hf Hf O O O O O O O O O O O Hf Hf O O O O O O Hf Hf O O Hf O O Hf Hf Hf O O O O Hf O Hf Hf Hf O O Tl O Ac Ac O Tl", "tags": "11011110011110101111101110110111100101000000001100000110011111001001000012212211222112212211122211111112211121121222122111212212221122222111122111111111", "positions_angstrom": [[1.335, 2.584, 9.795], [2.25, 8.338, 9.341], [0.545, 3.571, 8.874], [10.156, 6.512, 11.703], [0.134, 4.635, 10.038], [6.992, 5.481, 12.581], [4.09, 0.523, 12.12], [4.433, 6.752, 5.287], [5.133, 9.379, 5.783], [9.995, 8.498, 9.862], [4.846, 5.507, 9.523], [10.253, 4.884, 11.582], [6.729, 2.868, 12.464], [8.955, 9.348, 6.924], [9.05, 9.676, 12.366], [5.259, 4.156, 5.343], [0.741, 5.802, 14.128], [9.23, 7.453, 10.809], [1.812, 8.322, 10.895], [3.333, 1.262, 8.986], [6.95, 1.866, 14.871], [8.358, 6.497, 8.178], [5.765, 8.096, 15.384], [4.757, 1.432, 13.261], [2.69, 1.184, 11.544], [4.256, 7.725, 7.725], [8.526, 6.472, 9.772], [1.918, 6.875, 13.753], [6.817, 6.023, 8.101], [8.383, 9.976, 13.792], [0.093, 9.332, 12.784], [8.284, 8.327, 11.788], [4.464, 0.122, 9.236], [9.848, 2.943, 7.9], [9.446, 10.3, 8.138], [4.836, 7.179, 14.443], [4.066, 5.213, 5.721], [2.112, 1.241, 10.041], [5.896, 3.523, 7.754], [5.955, 1.586, 5.828], [10.474, 4.151, 5.611], [6.244, 3.152, 6.208], [1.408, 8.662, 7.961], [2.59, 8.597, 5.72], [10.284, 9.016, 5.998], [8.441, 7.936, 7.498], [5.85, 2.512, 13.813], [9.143, 0.15, 11.007], [6.064, 0.06, 6.442], [7.864, 3.404, 6.021], [1.165, 8.214, 6.428], [2.559, 4.74, 5.274], [1.379, 4.453, 7.777], [8.941, 3.981, 11.833], [0.659, 4.66, 12.925], [1.242, 4.994, 6.225], [0.971, 6.608, 6.257], [2.532, 6.724, 9.262], [7.312, 4.183, 11.708], [9.964, 10.102, 9.668], [5.053, 0.336, 10.768], [6.914, 4.143, 10.114], [9.262, 3.897, 6.686], [3.867, 6.323, 8.514], [3.567, 9.29, 9.417], [5.434, 0.229, 7.942], [4.122, 8.143, 6.126], [0.995, 0.106, 9.773], [6.134, 4.733, 8.815], [9.126, 5.378, 7.327], [7.634, 10.082, 6.285], [3.843, 5.244, 7.32], [5.441, 3.251, 18.339], [5.512, 7.729, 20.91], [5.511, 10.453, 20.716], [1.906, 8.591, 12.758], [9.012, 7.729, 20.908], [7.264, 5.243, 22.671], [0.206, 5.713, 17.219], [9.872, 6.63, 14.5], [9.014, 10.452, 20.717], [0.261, 2.802, 22.721], [9.012, 3.95, 22.298], [9.167, 2.92, 18.304], [6.901, 0.491, 16.45], [3.761, 5.244, 22.671], [9.01, 2.478, 20.908], [3.851, 0.354, 17.683], [3.761, 8.052, 22.723], [7.261, 2.801, 22.726], [0.525, 0.326, 17.222], [5.827, 9.721, 15.323], [3.78, 6.935, 19.093], [9.013, 9.199, 22.3], [0.262, 8.051, 22.722], [0.263, 10.494, 22.673], [0.088, 9.84, 15.553], [2.074, 8.178, 18.598], [5.256, 3.854, 14.479], [9.184, 1.515, 16.892], [5.795, 10.064, 17.916], [0.255, 9.412, 18.61], [0.248, 1.681, 19.031], [0.261, 5.244, 22.671], [2.013, 3.949, 22.298], [9.147, 8.515, 15.278], [3.794, 1.729, 19.146], [7.291, 7.543, 15.127], [7.262, 10.492, 22.673], [7.259, 7.47, 19.11], [2.306, 9.658, 17.092], [9.014, 5.203, 20.714], [3.701, 9.391, 19.077], [2.013, 10.452, 20.716], [5.512, 5.203, 20.715], [5.512, 2.478, 20.91], [5.267, 1.798, 16.964], [5.512, 3.95, 22.298], [7.261, 6.614, 21.197], [2.097, 1.693, 17.176], [1.152, 4.983, 15.478], [0.185, 6.909, 19.067], [2.013, 2.478, 20.908], [1.926, 6.84, 17.121], [3.762, 2.802, 22.724], [3.762, 1.363, 21.199], [5.373, 8.224, 18.77], [7.262, 8.051, 22.725], [2.011, 5.203, 20.715], [2.012, 9.199, 22.299], [7.29, 2.446, 18.868], [9.014, 4.403, 16.919], [0.261, 6.613, 21.197], [5.513, 9.2, 22.3], [0.26, 1.363, 21.198], [2.011, 7.73, 20.906], [3.762, 10.493, 22.674], [9.368, 7.227, 16.949], [5.985, 4.633, 17.106], [2.051, 2.952, 18.763], [5.242, 7.577, 16.865], [7.261, 1.364, 21.199], [3.761, 6.614, 21.197], [9.063, 8.258, 18.631], [8.288, 9.479, 16.986], [0.489, 4.165, 18.462], [5.454, 7.264, 11.974], [3.568, 9.657, 12.824], [3.767, 5.517, 16.05], [7.415, 5.078, 15.151], [3.52, 4.088, 18.072], [9.552, 1.872, 14.235]]}, "structure_after_r2SCAN": {"cell_angstrom": [10.5, 10.5, 28.0], "elements": "O Si Si O O O Si O O O O Si O Si Si O Si Si O O O Si Si O O O O O O O O O Si O O O Si Si O O O Si O O O O Si O Si O Si O O O O Si O O Si Si O O Si Si O O Si O Si O O O Hf O O Hf O O Hf O O O Hf Hf Hf O O Hf O O Hf O O Hf O O O Hf O O O O O O Hf Hf O O O O O O O O O O O Hf Hf O O O O O O Hf Hf O O Hf O O Hf Hf Hf O O O O Hf O Hf Hf Hf O O Tl O Ac Ac O Tl", "tags": "11011110011110101111101110110111100101000000001100000110011111001001000012212211222112212211122211111112211121121222122111212212221122222111122111111111", "positions_angstrom": [[1.336, 2.664, 9.878], [2.245, 8.398, 9.385], [0.545, 3.571, 8.874], [9.996, 6.488, 11.727], [0.03, 4.716, 9.889], [7.08, 5.526, 12.302], [4.155, 0.554, 12.12], [4.433, 6.752, 5.287], [5.133, 9.379, 5.783], [10.044, 8.526, 9.897], [4.83, 5.449, 9.516], [10.279, 4.915, 11.45], [6.681, 2.862, 12.061], [8.955, 9.348, 6.924], [8.988, 9.734, 12.28], [5.259, 4.156, 5.343], [1.314, 5.626, 13.745], [9.172, 7.531, 10.83], [1.857, 8.526, 10.955], [3.375, 1.368, 9.011], [7.426, 2.04, 14.389], [8.358, 6.497, 8.178], [6.256, 8.126, 14.792], [4.911, 1.445, 13.228], [2.742, 1.239, 11.56], [4.256, 7.725, 7.725], [8.511, 6.558, 9.757], [2.32, 6.825, 13.304], [6.817, 6.023, 8.101], [8.623, 10.221, 13.775], [-0.157, 8.91, 12.655], [8.117, 8.487, 11.64], [4.466, 0.176, 9.23], [9.848, 2.943, 7.9], [9.446, 10.3, 8.138], [5.247, 7.224, 13.95], [4.066, 5.213, 5.721], [2.147, 1.315, 10.059], [5.896, 3.523, 7.754], [5.955, 1.586, 5.828], [10.474, 4.151, 5.611], [6.244, 3.152, 6.208], [1.408, 8.662, 7.961], [2.59, 8.597, 5.72], [10.284, 9.016, 5.998], [8.441, 7.936, 7.498], [6.085, 2.553, 13.553], [9.237, 0.232, 10.976], [6.064, 0.06, 6.442], [7.864, 3.404, 6.021], [1.165, 8.214, 6.428], [2.559, 4.74, 5.274], [1.379, 4.453, 7.777], [9.034, 3.95, 11.841], [0.981, 4.612, 12.497], [1.242, 4.994, 6.225], [0.971, 6.608, 6.257], [2.576, 6.782, 9.327], [7.408, 4.19, 11.517], [10.028, 10.125, 9.643], [5.076, 0.343, 10.752], [7.131, 4.142, 9.921], [9.262, 3.897, 6.686], [3.867, 6.323, 8.514], [3.544, 9.37, 9.338], [5.434, 0.229, 7.942], [4.122, 8.143, 6.126], [1.033, 0.202, 9.695], [6.134, 4.733, 8.815], [9.126, 5.378, 7.327], [7.634, 10.082, 6.285], [3.843, 5.244, 7.32], [6.022, 3.09, 17.855], [6.08, 7.619, 20.252], [6.079, 10.342, 20.058], [1.91, 8.713, 12.886], [9.579, 7.618, 20.25], [7.831, 5.132, 22.013], [0.66, 5.65, 16.575], [10.482, 6.336, 14.401], [9.582, 10.342, 20.059], [0.829, 2.692, 22.063], [9.579, 3.839, 21.64], [9.767, 2.77, 17.649], [7.507, 0.439, 15.737], [4.328, 5.133, 22.013], [9.578, 2.368, 20.25], [4.497, 0.248, 16.981], [4.329, 7.941, 22.065], [7.829, 2.691, 22.068], [1.158, 0.2, 16.51], [6.158, 9.746, 14.797], [4.347, 6.861, 18.396], [9.581, 9.088, 21.642], [0.83, 7.941, 22.064], [0.83, 10.383, 22.015], [0.892, 9.562, 14.807], [2.646, 8.13, 17.963], [5.547, 3.901, 14.232], [9.858, 1.438, 16.175], [6.467, 9.985, 17.301], [0.87, 9.334, 17.928], [0.834, 1.532, 18.374], [0.828, 5.133, 22.013], [2.58, 3.838, 21.64], [9.662, 8.406, 14.843], [4.349, 1.571, 18.498], [7.801, 7.667, 14.428], [7.829, 10.381, 22.015], [7.835, 7.417, 18.524], [2.931, 9.558, 16.422], [9.581, 5.092, 20.056], [4.297, 9.332, 18.405], [2.58, 10.341, 20.058], [6.08, 5.093, 20.057], [6.08, 2.368, 20.252], [5.883, 1.715, 16.382], [6.08, 3.839, 21.64], [7.829, 6.504, 20.539], [2.678, 1.584, 16.496], [1.862, 4.756, 14.999], [0.718, 6.834, 18.447], [2.58, 2.367, 20.25], [2.33, 6.865, 16.467], [4.33, 2.692, 22.066], [4.329, 1.252, 20.541], [5.981, 8.189, 18.16], [7.83, 7.94, 22.067], [2.579, 5.092, 20.057], [2.58, 9.088, 21.641], [7.911, 2.231, 18.26], [9.551, 4.267, 16.317], [0.829, 6.503, 20.539], [6.08, 9.089, 21.642], [0.828, 1.253, 20.54], [2.579, 7.619, 20.248], [4.329, 10.382, 22.016], [9.695, 7.115, 16.479], [6.596, 4.566, 16.787], [2.605, 2.823, 18.097], [5.992, 7.481, 16.288], [7.829, 1.253, 20.541], [4.329, 6.504, 20.539], [9.641, 8.233, 18.119], [8.982, 9.503, 16.435], [1.058, 4.056, 17.792], [5.503, 7.328, 11.561], [3.604, 9.719, 12.847], [4.304, 5.537, 15.706], [7.824, 5.134, 14.816], [4.119, 3.952, 17.583], [10.166, 2.047, 13.686]]}, "run_times": ["melt and quench of 2 cells with the learned potential PET-MAD, 64 runs (152 atoms): 2,760 to 8,044 s each on 4 vCPUs (AMD EPYC).", "r²SCAN relaxation, 127 runs (152 atoms): 263 to 1,882 s each on 16 vCPUs (AMD EPYC, Intel Xeon).", "HSE06 single point, 4 runs (152 atoms): 665 to 1,235 s each on 16 vCPUs (AMD EPYC, Intel Xeon)."]}